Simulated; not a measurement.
{"material": "amorphous SiO₂/largely crystalline HfO₂ with an oxide layer of 75% Be and 25% Ca", "family": "dipole layers between amorphous silica and largely crystalline hafnia", "design": {"dopant": "Be", "codopant": "Ca", "share": 25}, "added_cations_1e14_per_cm2": {"Be": 5.44, "Ca": 1.81}, "method": "Learned potentials made this structure. NEP89 quenched the two films, and PET-MAD relaxed them, and then, with every mass set to 25 u, melted the middle of the stack at 5000 K, held it at 3200 K for 4.5 ps, cooled it to 1400 K in 9 ps and then to 100 K, and relaxed it. r²SCAN at 500 eV (PAW, Γ point, dipole correction) then relaxed it for up to 12 steps, towards 0.12 eV/Å. Atoms tagged 0 stayed where the potentials put them, and those tagged 2 moved as one body. The undoped stacks' and crystalline oxides' values were calculated beforehand in the DFT code, with the same PAW files. A threshold shift is the vacuum step of a blank, which is the same stack with a layer of HfO₂, less this stack's.", "check_against_measurements": "This method missed its check: for six elements, differences between mean shifts were 0.32 V off, where 0.25 was allowed and predicting no change gives 0.44. That supports a large change's direction, and not its size. The other quantities are unchecked. No measured shift was compared for Be. No measured shift was compared for Ca.", "limits": "There is no silicon channel, gate metal or fixed charge, and the layer was put at the interface by hand. The potentials have no explicit long-range electrostatics. PET-MAD's energies favour large dipoles more than r²SCAN's do, so it probably exaggerates differences between layers. The slab's free faces can set its gap. The melt's height is fixed by an assumed volume for each oxide, which the added thickness mostly repeats.", "note": "This is one small glass. Its step scatters from glass to glass by 0.6 to 1.2 V, depending on the layer, so only the mean of many is a prediction. A state's shares are as the DFT code divides it among the atoms, and another division would give other shares.", "zero_of_the_shifts": "The blank only adds HfO₂ to HfO₂, which should shift nothing, yet its vacuum step lies 0.26 ± 0.05 V from that of the stack with no layer, for an unknown cause. So the zero of these shifts is unsure by about that much, and those from the blank were mostly more negative than the measured ones. This layer's mean shift is negative from the blank and positive from the stack with no layer, so the calculation doesn't show which way it moves a threshold.", "threshold_shift_of_all_cells_V": {"mean": -0.222, "standard_error": 0.069, "cells": 128, "mean_from_the_stack_with_no_layer": 0.042}, "r2SCAN": {"vacuum_step_hafnia_less_silica_eV": -0.132, "slab_gap_eV": 4.284, "highest_filled_state_shares": {"Si": 0.0, "O": 0.95, "Hf": 0.05, "Ca": 0.0, "Be": 0.0}, "lowest_empty_state_shares": {"Si": 0.02, "O": 0.43, "Hf": 0.46, "Ca": 0.03, "Be": 0.06}, "threshold_shift_V": -0.264, "largest_force_left_eV_per_angstrom": 0.097, "dopants": {"Be": {"effective_coordination_number": 3.28, "oxygen_bond_angstrom": 1.601, "share_of_its_oxygens_on_Si": 0.59, "share_of_its_oxygens_on_Hf": 0.47}, "Ca": {"effective_coordination_number": 4.57, "oxygen_bond_angstrom": 2.339, "share_of_its_oxygens_on_Si": 0.55, "share_of_its_oxygens_on_Hf": 0.64}}, "Si_O_Si_bridges": 38, "oxygens_on_one_Si": 20, "O_O_bonds": 0}, "structure_from_the_learned_potentials": {"cell_angstrom": [10.5, 10.5, 29.0], "elements": "Si O O Si Si Si Si O O Si Si O Si O O O O O O Si O O Si O O O O Si O Si O Si O O O O O O Si O O O Si O Si O Si Si O Si O Si Si O O Si O O O O O O O Si O Si O O O O O O O O O O Hf O O O O O O Hf Hf O Hf Hf Hf Hf O Hf O O Hf Hf Hf O O O O O O Hf Hf O O O O O O O Hf O O Hf O O O O O Hf O Hf O O O O O O O Hf O Hf O Hf Hf O O O Hf O Hf Hf O O O Ca O Be O Be O Be O Be Be Ca O Be", "tags": "1110011111001010100011011001101010001010101110000111001010011011011101011112112112111111121112112111212211211121221112212111221212211211211122111111111111111111", "positions_angstrom": [[2.162, 1.831, 16.052], [4.006, 6.022, 12.555], [4.332, 9.904, 9.952], [3.596, 3.694, 6.696], [5.059, 10.08, 8.516], [5.455, 5.828, 11.787], [2.683, 6.818, 11.934], [8.065, 1.589, 14.368], [4.942, 9.798, 12.53], [3.743, 9.791, 11.459], [6.963, 6.134, 8.283], [6.933, 4.547, 8.574], [9.596, 9.69, 11.118], [4.485, 0.013, 5.306], [5.336, 8.321, 14.813], [4.47, 0.942, 7.82], [0.763, 2.08, 12.772], [0.477, 1.61, 7.963], [4.698, 9.013, 7.368], [1.615, 8.083, 7.155], [6.35, 4.644, 12.463], [10.129, 5.834, 9.414], [4.222, 6.594, 6.649], [0.468, 4.353, 11.5], [8.35, 3.826, 10.662], [10.227, 4.294, 7.305], [6.672, 10.283, 8.682], [8.536, 0.143, 13.833], [5.036, 5.369, 10.273], [5.058, 1.201, 6.303], [8.134, 5.648, 14.864], [3.952, 9.093, 5.904], [9.912, 0.044, 9.785], [4.401, 7.62, 5.368], [2.312, 8.982, 5.946], [0.42, 6.954, 7.082], [9.802, 7.724, 13.729], [8.428, 6.353, 7.581], [4.541, 3.867, 9.791], [5.656, 6.439, 7.391], [3.074, 8.321, 11.566], [4.059, 3.789, 8.244], [1.828, 0.974, 13.189], [3.274, 3.61, 10.874], [7.32, 3.303, 9.511], [4.502, 2.638, 5.852], [7.608, 0.792, 7.784], [0.862, 3.185, 7.78], [8.03, 2.126, 8.655], [7.653, 7.316, 11.01], [5.306, 0.475, 14.888], [1.822, 4.422, 10.569], [9.959, 5.845, 7.822], [2.048, 3.235, 6.68], [8.246, 8.782, 11.013], [10.395, 0.1, 8.217], [7.019, 7.085, 9.557], [1.39, 3.783, 9.207], [3.802, 5.15, 6.048], [2.793, 0.544, 11.913], [9.145, 4.004, 13.145], [8.996, 0.065, 7.354], [7.219, 9.647, 13.707], [5.602, 9.705, 13.972], [0.916, 9.347, 7.956], [7.93, 3.25, 18.363], [5.812, 2.865, 10.079], [1.447, 6.787, 13.014], [6.688, 1.162, 6.468], [2.249, 5.987, 10.619], [2.917, 7.122, 7.564], [8.616, 6.088, 11.58], [3.346, 10.224, 19.6], [1.418, 3.655, 19.011], [0.086, 6.909, 16.04], [6.792, 0.25, 23.694], [10.023, 5.757, 14.355], [4.867, 2.631, 17.161], [8.722, 6.026, 22.054], [2.465, 8.572, 15.833], [2.49, 3.398, 16.421], [9.986, 3.986, 21.313], [7.874, 2.941, 16.746], [9.859, 0.691, 17.556], [0.562, 8.818, 15.079], [8.062, 7.312, 17.267], [4.264, 4.509, 16.976], [5.106, 6.927, 19.191], [0.267, 2.363, 20.302], [5.32, 5.826, 22.564], [9.18, 7.494, 19.947], [5.576, 2.392, 20.816], [5.7, 6.138, 17.247], [3.632, 9.418, 22.522], [6.948, 10.271, 18.951], [10.396, 5.929, 20.736], [7.658, 7.604, 21.348], [2.608, 5.906, 17.024], [9.016, 9.791, 18.977], [2.683, 1.7, 14.461], [6.704, 4.828, 23.538], [4.254, 5.436, 15.182], [0.424, 7.527, 21.818], [5.552, 9.869, 22.504], [2.422, 9.442, 18.077], [6.543, 8.411, 19.597], [7.466, 2.693, 21.604], [6.217, 6.144, 20.763], [6.854, 2.27, 19.091], [9.387, 2.542, 18.707], [2.044, 2.489, 21.439], [0.576, 1.571, 16.221], [2.796, 0.561, 21.267], [6.118, 7.897, 22.674], [4.003, 2.254, 19.563], [9.88, 7.705, 17.988], [4.155, 5.011, 18.975], [6.437, 0.282, 20.887], [4.678, 4.113, 21.541], [2.905, 0.848, 17.139], [3.565, 6.558, 23.066], [2.954, 4.081, 20.352], [4.07, 8.191, 17.809], [7.975, 3.573, 14.85], [8.6, 9.284, 21.965], [9.944, 0.818, 21.409], [0.75, 0.696, 19.126], [8.957, 2.413, 23.643], [0.304, 8.691, 11.393], [1.893, 5.652, 21.032], [4.512, 1.304, 22.09], [1.03, 4.762, 17.253], [1.286, 10.086, 13.778], [8.234, 0.942, 22.525], [0.327, 9.413, 17.033], [10.278, 9.319, 20.693], [8.358, 4.069, 22.739], [10.486, 5.848, 18.605], [3.726, 7.517, 20.351], [1.06, 8.382, 19.173], [2.515, 7.685, 21.822], [1.511, 9.616, 21.57], [6.259, 1.476, 16.287], [3.974, 7.324, 15.986], [9.231, 0.191, 12.375], [6.071, 3.241, 14.952], [5.394, 0.35, 17.854], [7.673, 7.843, 15.1], [6.296, 7.204, 11.938], [9.606, 5.108, 10.606], [9.321, 9.918, 15.054], [0.285, 7.759, 12.518], [7.832, 0.414, 17.134], [7.945, 4.59, 12.029], [10.36, 4.296, 15.658], [10.404, 3.25, 12.453], [4.183, 1.461, 18.121], [4.379, 3.736, 13.671], [7.729, 4.828, 18.466], [7.277, 6.017, 17.568]]}, "structure_after_r2SCAN": {"cell_angstrom": [10.5, 10.5, 29.0], "elements": "Si O O Si Si Si Si O O Si Si O Si O O O O O O Si O O Si O O O O Si O Si O Si O O O O O O Si O O O Si O Si O Si Si O Si O Si Si O O Si O O O O O O O Si O Si O O O O O O O O O O Hf O O O O O O Hf Hf O Hf Hf Hf Hf O Hf O O Hf Hf Hf O O O O O O Hf Hf O O O O O O O Hf O O Hf O O O O O Hf O Hf O O O O O O O Hf O Hf O Hf Hf O O O Hf O Hf Hf O O O Ca O Be O Be O Be O Be Be Ca O Be", "tags": "1110011111001010100011011001101010001010101110000111001010011011011101011112112112111111121112112111212211211121221112212111221212211211211122111111111111111111", "positions_angstrom": [[2.294, 1.744, 16.075], [4.061, 5.965, 12.577], [4.354, 9.877, 9.954], [3.596, 3.694, 6.696], [5.059, 10.08, 8.516], [5.51, 5.785, 11.811], [2.757, 6.779, 11.946], [8.18, 1.488, 14.399], [5.079, 9.757, 12.508], [3.836, 9.754, 11.486], [6.963, 6.134, 8.283], [6.933, 4.547, 8.574], [9.665, 9.632, 11.124], [4.485, 0.013, 5.306], [5.457, 8.192, 14.764], [4.47, 0.942, 7.82], [0.881, 2.066, 12.778], [0.477, 1.61, 7.963], [4.698, 9.013, 7.368], [1.615, 8.083, 7.155], [6.42, 4.61, 12.476], [10.143, 5.834, 9.41], [4.222, 6.594, 6.649], [0.508, 4.333, 11.504], [8.374, 3.814, 10.647], [10.227, 4.294, 7.305], [6.672, 10.283, 8.682], [8.659, 0.047, 13.866], [5.076, 5.336, 10.297], [5.058, 1.201, 6.303], [8.248, 5.548, 14.908], [3.952, 9.093, 5.904], [9.952, 0.013, 9.796], [4.401, 7.62, 5.368], [2.312, 8.982, 5.946], [0.42, 6.954, 7.082], [9.88, 7.641, 13.746], [8.428, 6.353, 7.581], [4.557, 3.852, 9.79], [5.656, 6.439, 7.391], [3.165, 8.286, 11.618], [4.059, 3.789, 8.244], [1.925, 0.94, 13.211], [3.291, 3.584, 10.86], [7.326, 3.302, 9.51], [4.502, 2.638, 5.852], [7.608, 0.792, 7.784], [0.862, 3.185, 7.78], [8.03, 2.126, 8.655], [7.688, 7.289, 11.015], [5.422, 0.332, 14.913], [1.853, 4.411, 10.565], [9.959, 5.845, 7.822], [2.048, 3.235, 6.68], [8.298, 8.75, 11.012], [10.395, 0.1, 8.217], [7.036, 7.074, 9.565], [1.39, 3.783, 9.207], [3.802, 5.15, 6.048], [2.9, 0.509, 11.945], [9.192, 3.928, 13.123], [8.996, 0.065, 7.354], [7.35, 9.545, 13.718], [5.728, 9.594, 13.958], [0.916, 9.347, 7.956], [8.058, 3.151, 18.351], [5.825, 2.844, 10.066], [1.523, 6.736, 13.025], [6.688, 1.162, 6.468], [2.302, 5.97, 10.623], [2.917, 7.122, 7.564], [8.651, 6.057, 11.574], [3.477, 10.105, 19.607], [1.555, 3.563, 19.02], [0.21, 6.823, 16.043], [6.92, 0.146, 23.695], [10.133, 5.671, 14.393], [5.002, 2.528, 17.168], [8.85, 5.923, 22.055], [2.602, 8.442, 15.771], [2.626, 3.299, 16.469], [10.114, 3.882, 21.313], [7.946, 2.889, 16.728], [10.002, 0.578, 17.554], [0.7, 8.728, 15.076], [8.204, 7.211, 17.289], [4.406, 4.404, 17.005], [5.243, 6.827, 19.198], [0.394, 2.266, 20.298], [5.448, 5.723, 22.564], [9.314, 7.397, 19.956], [5.7, 2.292, 20.822], [5.853, 6.02, 17.247], [3.761, 9.314, 22.523], [7.087, 10.174, 18.957], [10.522, 5.826, 20.744], [7.787, 7.501, 21.348], [2.743, 5.815, 17.03], [9.162, 9.682, 18.967], [2.797, 1.653, 14.475], [6.832, 4.724, 23.538], [4.373, 5.311, 15.194], [0.552, 7.424, 21.819], [5.68, 9.765, 22.504], [2.575, 9.334, 18.082], [6.678, 8.312, 19.59], [7.594, 2.589, 21.605], [6.348, 6.038, 20.759], [6.994, 2.165, 19.09], [9.52, 2.453, 18.677], [2.172, 2.386, 21.439], [0.712, 1.477, 16.224], [2.924, 0.458, 21.267], [6.246, 7.793, 22.675], [4.137, 2.139, 19.567], [10.022, 7.618, 18.001], [4.271, 4.917, 18.984], [6.566, 0.178, 20.887], [4.806, 4.01, 21.541], [3.046, 0.746, 17.14], [3.694, 6.454, 23.066], [3.076, 3.985, 20.367], [4.206, 8.074, 17.791], [8.02, 3.484, 14.815], [8.729, 9.18, 21.966], [10.073, 0.714, 21.41], [0.879, 0.615, 19.119], [9.085, 2.31, 23.644], [0.357, 8.608, 11.383], [2.021, 5.549, 21.032], [4.641, 1.2, 22.091], [1.172, 4.683, 17.27], [1.382, 10.049, 13.793], [8.362, 0.838, 22.525], [0.495, 9.316, 17.031], [10.409, 9.216, 20.712], [8.486, 3.965, 22.74], [10.634, 5.767, 18.613], [3.862, 7.413, 20.353], [1.203, 8.298, 19.179], [2.644, 7.582, 21.822], [1.639, 9.513, 21.571], [6.382, 1.36, 16.286], [4.105, 7.208, 15.973], [9.352, 0.118, 12.404], [6.138, 3.087, 14.899], [5.528, 0.238, 17.864], [7.782, 7.746, 15.137], [6.339, 7.169, 11.949], [9.634, 5.098, 10.602], [9.449, 9.829, 15.089], [0.334, 7.678, 12.52], [7.966, 0.336, 17.143], [7.999, 4.557, 12.032], [10.551, 4.209, 15.641], [10.472, 3.205, 12.451], [4.328, 1.358, 18.122], [4.423, 3.648, 13.686], [7.878, 4.731, 18.494], [7.424, 5.911, 17.581]]}, "run_times": ["melt and quench of 2 cells with the learned potential PET-MAD, 64 runs (160 atoms): 3,147 to 11,234 s each on 4 vCPUs (AMD EPYC, Intel Xeon).", "r²SCAN relaxation, 128 runs (160 atoms): 100 to 1,109 s each on 16 vCPUs (AMD EPYC, Intel Xeon).", "HSE06 single point, 4 runs (160 atoms): 388 to 697 s each on 16 vCPUs (AMD EPYC, Intel Xeon)."]}